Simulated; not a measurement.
{"material": "amorphous Si₀.₇P₀.₃O₂.₁₅ on 4H-SiC", "family": "amorphous insulators on GaN and silicon carbide", "design": {"channel": "4H-SiC", "host": "Si", "guest": "P", "share": 0.3, "nitrogen": 0}, "what": "one periodic stack of amorphous Si₀.₇P₀.₃O₂.₁₅ and 4H-SiC(0001), with two interfaces", "formula": "C120H24O83P10Si143", "method": "Quenched from the melt with the learned potential PET-MAD, and partly relaxed in r²SCAN with the channel's inner planes held. The barriers use this stack's line-up, HSE06 edges for the channel, and dielectric-dependent PBE0 edges for the vibrating glass. The channel is two mirrored halves, whose backs are capped with hydrogen and face each other across a gap.", "check_against_measurements": {"summary": "Barriers for holes were compared with 18 photoemission values from three groups, mostly of simple oxides on GaN. A change of insulator within one group's values was 0.63 eV off, against 1.03 eV for predicting no change, but among the metal oxides alone it was hardly better than predicting no change. Barriers for electrons failed the same check (1.6 eV off, no better than no change), and oxynitrides, the interface's own dipole and the other properties are unchecked.", "properties": {"barrier for holes": {"bar": "missed, with an error in a change of 0.63 eV, where 0.5 was allowed and predicting no change gives 1.03", "least_change_taken_as_resolved": "0.65 eV"}}, "failed": {"barrier for electrons": "an error in a change of 1.63 eV, against a bar of 0.50 and 1.60 for predicting no change"}}, "known_limit": "Against 12 measured cases on GaN and SiC, ten of this method's conduction edges were within about 0.8 eV, as often high as low. MgO's was about 3 eV too low, and that of an oxide of Al and Ti 1.5 eV too high. So a change in the barrier for electrons between insulators was no better than predicting none.", "caveats": ["By our own rule, a cell is partly crystallised if its cations' strongest Bragg peak is over half a perfect crystal's. Glassy ones have 0.15 to 0.4 of it, and some lie between.", "The hybrid's gaps of these glasses can miss those of real films by about 2 eV either way. Silica's is 9.9 eV against a measured 8.9 (Afanas'ev and Stesmans, 2000), and MgO's barriers on GaN are 2.3 eV for holes and 0.1 for electrons, against a measured 1.2 and 2.8 (Supardan and colleagues, 2019)."], "against_photoemission": "This very pair wasn't compared. In the check's SiO₂ on 4H-SiC, the insulator's conduction edge over the channel's valence edge is 0.13 eV above one group's measured value, and the barrier for holes is 0.88 eV above one group's measured value. This design may miss by another amount.", "quench_ps": 13.8, "partly_crystallised": false, "strongest_bragg_peak_of_the_cations": 0.303, "barriers_ev": {"electrons": 4.208, "holes": 2.02}, "r2scan_gap_at_one_k_point_ev": 2.222, "largest_force_left_ev_angstrom": 0.076, "structure_from_learned_potential": {"lattice_angstrom": [[9.228, 5.328, 0.0], [-9.228, 5.328, 0.0], [0.0, 0.0, 46.189]], "sites_fractional": [["Si", 0.9904, 0.4938, 0.5917], ["Si", 0.1639, 0.8305, 0.594], ["Si", 0.9955, 0.0015, 0.5933], ["Si", 0.1728, 0.3318, 0.5946], ["Si", 0.3314, 0.6756, 0.5946], ["Si", 0.3294, 0.1693, 0.593], ["Si", 0.5007, 0.5064, 0.5921], ["Si", 0.6721, 0.8383, 0.5929], ["Si", 0.5114, 0.0132, 0.5941], ["Si", 0.6599, 0.3363, 0.591], ["Si", 0.8307, 0.6661, 0.5922], ["Si", 0.8404, 0.1763, 0.5907], ["C", 0.1621, 0.6652, 0.5803], ["C", 0.3347, 0.0004, 0.5817], ["C", 0.1625, 0.164, 0.5791], ["C", 0.3328, 0.5071, 0.5811], ["C", 0.5025, 0.8388, 0.5817], ["C", 0.4944, 0.3365, 0.5784], ["C", 0.668, 0.6712, 0.5788], ["C", 0.8334, 0.0046, 0.579], ["C", 0.6714, 0.1744, 0.5783], ["C", 0.8291, 0.5013, 0.5783], ["C", 0.0001, 0.8352, 0.5808], ["C", 0.0084, 0.3382, 0.5788], ["Si", 0.1659, 0.666, 0.5389], ["Si", 0.3335, 0.9998, 0.5395], ["Si", 0.1655, 0.166, 0.5386], ["Si", 0.3326, 0.5013, 0.5393], ["Si", 0.5005, 0.8342, 0.5394], ["Si", 0.4987, 0.3339, 0.5382], ["Si", 0.6669, 0.6673, 0.5383], ["Si", 0.8335, 0.0008, 0.5383], ["Si", 0.6673, 0.1677, 0.538], ["Si", 0.8324, 0.5001, 0.538], ["Si", 0.0005, 0.834, 0.539], ["Si", 0.0023, 0.3343, 0.5384], ["C", 0.1667, 0.5, 0.5253], ["C", 0.3333, 0.8333, 0.5253], ["C", 0.1667, 1.0, 0.5253], ["C", 0.3333, 0.3333, 0.5253], ["C", 0.5, 0.6667, 0.5253], ["C", 0.5, 0.1667, 0.5253], ["C", 0.6667, 0.5, 0.5253], ["C", 0.8333, 0.8333, 0.5253], ["C", 0.6667, 1.0, 0.5253], ["C", 0.8333, 0.3333, 0.5253], ["C", 0.0, 0.6667, 0.5253], ["C", 0.0, 0.1667, 0.5253], ["Si", 0.1667, 0.5, 0.4843], ["Si", 0.3333, 0.8333, 0.4843], ["Si", 0.1667, 1.0, 0.4843], ["Si", 0.3333, 0.3333, 0.4843], ["Si", 0.5, 0.6667, 0.4843], ["Si", 0.5, 0.1667, 0.4843], ["Si", 0.6667, 0.5, 0.4843], ["Si", 0.8333, 0.8333, 0.4843], ["Si", 0.6667, 1.0, 0.4843], ["Si", 0.8333, 0.3333, 0.4843], ["Si", 0.0, 0.6667, 0.4843], ["Si", 0.0, 0.1667, 0.4843], ["C", 0.1667, 0.6667, 0.4706], ["C", 0.3333, 0.0, 0.4706], ["C", 0.1667, 0.1667, 0.4706], ["C", 0.3333, 0.5, 0.4706], ["C", 0.5, 0.8333, 0.4706], ["C", 0.5, 0.3333, 0.4706], ["C", 0.6667, 0.6667, 0.4706], ["C", 0.8333, 0.0, 0.4706], ["C", 0.6667, 0.1667, 0.4706], ["C", 0.8333, 0.5, 0.4706], ["C", 0.0, 0.8333, 0.4706], ["C", 0.0, 0.3333, 0.4706], ["Si", 0.1667, 0.6667, 0.4298], ["Si", 0.3333, 0.0, 0.4298], ["Si", 0.1667, 0.1667, 0.4298], ["Si", 0.3333, 0.5, 0.4298], ["Si", 0.5, 0.8333, 0.4298], ["Si", 0.5, 0.3333, 0.4298], ["Si", 0.6667, 0.6667, 0.4298], ["Si", 0.8333, 0.0, 0.4298], ["Si", 0.6667, 0.1667, 0.4298], ["Si", 0.8333, 0.5, 0.4298], ["Si", 0.0, 0.8333, 0.4298], ["Si", 0.0, 0.3333, 0.4298], ["C", 1.0, 0.5, 0.4163], ["C", 0.1667, 0.8333, 0.4163], ["C", 0.0, 0.0, 0.4163], ["C", 0.1667, 0.3333, 0.4163], ["C", 0.3333, 0.6667, 0.4163], ["C", 0.3333, 0.1667, 0.4163], ["C", 0.5, 0.5, 0.4163], ["C", 0.6667, 0.8333, 0.4163], ["C", 0.5, 1.0, 0.4163], ["C", 0.6667, 0.3333, 0.4163], ["C", 0.8333, 0.6667, 0.4163], ["C", 0.8333, 0.1667, 0.4163], ["Si", 1.0, 0.5, 0.3753], ["Si", 0.1667, 0.8333, 0.3753], ["Si", 0.0, 0.0, 0.3753], ["Si", 0.1667, 0.3333, 0.3753], ["Si", 0.3333, 0.6667, 0.3753], ["Si", 0.3333, 0.1667, 0.3753], ["Si", 0.5, 0.5, 0.3753], ["Si", 0.6667, 0.8333, 0.3753], ["Si", 0.5, 1.0, 0.3753], ["Si", 0.6667, 0.3333, 0.3753], ["Si", 0.8333, 0.6667, 0.3753], ["Si", 0.8333, 0.1667, 0.3753], ["C", 0.1667, 0.6667, 0.3616], ["C", 0.3333, 0.0, 0.3616], ["C", 0.1667, 0.1667, 0.3616], ["C", 0.3333, 0.5, 0.3616], ["C", 0.5, 0.8333, 0.3616], ["C", 0.5, 0.3333, 0.3616], ["C", 0.6667, 0.6667, 0.3616], ["C", 0.8333, 0.0, 0.3616], ["C", 0.6667, 0.1667, 0.3616], ["C", 0.8333, 0.5, 0.3616], ["C", 0.0, 0.8333, 0.3616], ["C", 0.0, 0.3333, 0.3616], ["H", 0.1667, 0.6667, 0.3384], ["H", 0.3333, 0.0, 0.3384], ["H", 0.1667, 0.1667, 0.3384], ["H", 0.3333, 0.5, 0.3384], ["H", 0.5, 0.8333, 0.3384], ["H", 0.5, 0.3333, 0.3384], ["H", 0.6667, 0.6667, 0.3384], ["H", 0.8333, 0.0, 0.3384], ["H", 0.6667, 0.1667, 0.3384], ["H", 0.8333, 0.5, 0.3384], ["H", 0.0, 0.8333, 0.3384], ["H", 0.0, 0.3333, 0.3384], ["Si", 0.0015, 0.5021, 0.0019], ["Si", 0.1754, 0.8419, 1.0], ["Si", 0.0008, 0.9981, 0.0004], ["Si", 0.1656, 0.3333, 0.0003], ["Si", 0.3321, 0.6672, 0.9984], ["Si", 0.3314, 0.1742, 0.9991], ["Si", 0.5059, 0.5018, 0.9995], ["Si", 0.67, 0.8296, 0.9994], ["Si", 0.5051, 0.0042, 0.9995], ["Si", 0.6737, 0.3383, 0.0008], ["Si", 0.838, 0.6659, 0.0006], ["Si", 0.8305, 0.1634, 0.9984], ["C", 0.1701, 0.6707, 0.0132], ["C", 0.3395, 0.0087, 0.0129], ["C", 0.1651, 0.1671, 0.0142], ["C", 0.3359, 0.502, 0.0123], ["C", 0.5013, 0.8331, 0.0119], ["C", 0.5026, 0.3345, 0.0129], ["C", 0.6707, 0.6663, 0.0138], ["C", 0.8337, 0.9994, 0.0129], ["C", 0.6695, 0.1689, 0.0135], ["C", 0.8362, 0.5019, 0.0157], ["C", 0.004, 0.8337, 0.0135], ["C", 0.9984, 0.3317, 0.0128], ["Si", 0.1676, 0.6677, 0.0544], ["Si", 0.3347, 0.0022, 0.0542], ["Si", 0.1663, 0.1666, 0.0547], ["Si", 0.334, 0.5008, 0.054], ["Si", 0.4999, 0.8329, 0.0539], ["Si", 0.5003, 0.3333, 0.0543], ["Si", 0.6673, 0.6665, 0.0546], ["Si", 0.8333, 0.0001, 0.0542], ["Si", 0.6672, 0.1671, 0.0544], ["Si", 0.8336, 0.5004, 0.0554], ["Si", 0.0007, 0.8332, 0.0545], ["Si", 0.999, 0.3322, 0.0543], ["C", 0.1667, 0.5, 0.068], ["C", 0.3333, 0.8333, 0.068], ["C", 0.1667, 1.0, 0.068], ["C", 0.3333, 0.3333, 0.068], ["C", 0.5, 0.6667, 0.068], ["C", 0.5, 0.1667, 0.068], ["C", 0.6667, 0.5, 0.068], ["C", 0.8333, 0.8333, 0.068], ["C", 0.6667, 1.0, 0.068], ["C", 0.8333, 0.3333, 0.068], ["C", 0.0, 0.6667, 0.068], ["C", 0.0, 0.1667, 0.068], ["Si", 0.1667, 0.5, 0.109], ["Si", 0.3333, 0.8333, 0.109], ["Si", 0.1667, 1.0, 0.109], ["Si", 0.3333, 0.3333, 0.109], ["Si", 0.5, 0.6667, 0.109], ["Si", 0.5, 0.1667, 0.109], ["Si", 0.6667, 0.5, 0.109], ["Si", 0.8333, 0.8333, 0.109], ["Si", 0.6667, 1.0, 0.109], ["Si", 0.8333, 0.3333, 0.109], ["Si", 0.0, 0.6667, 0.109], ["Si", 0.0, 0.1667, 0.109], ["C", 0.1667, 0.6667, 0.1227], ["C", 0.3333, 0.0, 0.1227], ["C", 0.1667, 0.1667, 0.1227], ["C", 0.3333, 0.5, 0.1227], ["C", 0.5, 0.8333, 0.1227], ["C", 0.5, 0.3333, 0.1227], ["C", 0.6667, 0.6667, 0.1227], ["C", 0.8333, 0.0, 0.1227], ["C", 0.6667, 0.1667, 0.1227], ["C", 0.8333, 0.5, 0.1227], ["C", 0.0, 0.8333, 0.1227], ["C", 0.0, 0.3333, 0.1227], ["Si", 0.1667, 0.6667, 0.1635], ["Si", 0.3333, 0.0, 0.1635], ["Si", 0.1667, 0.1667, 0.1635], ["Si", 0.3333, 0.5, 0.1635], ["Si", 0.5, 0.8333, 0.1635], ["Si", 0.5, 0.3333, 0.1635], ["Si", 0.6667, 0.6667, 0.1635], ["Si", 0.8333, 0.0, 0.1635], ["Si", 0.6667, 0.1667, 0.1635], ["Si", 0.8333, 0.5, 0.1635], ["Si", 0.0, 0.8333, 0.1635], ["Si", 0.0, 0.3333, 0.1635], ["C", 1.0, 0.5, 0.177], ["C", 0.1667, 0.8333, 0.177], ["C", 0.0, 0.0, 0.177], ["C", 0.1667, 0.3333, 0.177], ["C", 0.3333, 0.6667, 0.177], ["C", 0.3333, 0.1667, 0.177], ["C", 0.5, 0.5, 0.177], ["C", 0.6667, 0.8333, 0.177], ["C", 0.5, 1.0, 0.177], ["C", 0.6667, 0.3333, 0.177], ["C", 0.8333, 0.6667, 0.177], ["C", 0.8333, 0.1667, 0.177], ["Si", 1.0, 0.5, 0.218], ["Si", 0.1667, 0.8333, 0.218], ["Si", 0.0, 0.0, 0.218], ["Si", 0.1667, 0.3333, 0.218], ["Si", 0.3333, 0.6667, 0.218], ["Si", 0.3333, 0.1667, 0.218], ["Si", 0.5, 0.5, 0.218], ["Si", 0.6667, 0.8333, 0.218], ["Si", 0.5, 1.0, 0.218], ["Si", 0.6667, 0.3333, 0.218], ["Si", 0.8333, 0.6667, 0.218], ["Si", 0.8333, 0.1667, 0.218], ["C", 0.1667, 0.6667, 0.2317], ["C", 0.3333, 0.0, 0.2317], ["C", 0.1667, 0.1667, 0.2317], ["C", 0.3333, 0.5, 0.2317], ["C", 0.5, 0.8333, 0.2317], ["C", 0.5, 0.3333, 0.2317], ["C", 0.6667, 0.6667, 0.2317], ["C", 0.8333, 0.0, 0.2317], ["C", 0.6667, 0.1667, 0.2317], ["C", 0.8333, 0.5, 0.2317], ["C", 0.0, 0.8333, 0.2317], ["C", 0.0, 0.3333, 0.2317], ["H", 0.1667, 0.6667, 0.2549], ["H", 0.3333, 0.0, 0.2549], ["H", 0.1667, 0.1667, 0.2549], ["H", 0.3333, 0.5, 0.2549], ["H", 0.5, 0.8333, 0.2549], ["H", 0.5, 0.3333, 0.2549], ["H", 0.6667, 0.6667, 0.2549], ["H", 0.8333, 0.0, 0.2549], ["H", 0.6667, 0.1667, 0.2549], ["H", 0.8333, 0.5, 0.2549], ["H", 0.0, 0.8333, 0.2549], ["H", 0.0, 0.3333, 0.2549], ["O", 0.9832, 0.9881, 0.8124], ["Si", 0.532, 0.2128, 0.9082], ["O", 0.5172, 0.5006, 0.9647], ["O", 0.2417, 0.2863, 0.7266], ["Si", 0.8501, 0.5055, 0.9523], ["O", 0.9892, 0.505, 0.9668], ["O", 0.6337, 0.6467, 0.9181], ["Si", 0.9281, 0.0035, 0.7808], ["O", 0.9233, 0.6273, 0.6749], ["O", 0.8369, 0.8094, 0.6681], ["O", 0.3022, 0.7169, 0.7304], ["O", 0.9701, 0.991, 0.6291], ["P", 0.5089, 0.6305, 0.7963], ["O", 0.8825, 0.5165, 0.9182], ["Si", 0.2338, 0.2652, 0.9428], ["O", 0.872, 0.6262, 0.7665], ["O", 0.9857, 0.3511, 0.819], ["Si", 0.0202, 0.5433, 0.8984], ["O", 0.7452, 0.3193, 0.8377], ["O", 0.3266, 0.7135, 0.6306], ["O", 0.3361, 0.2763, 0.7781], ["O", 0.9998, 0.9849, 0.9656], ["Si", 0.9775, 0.5549, 0.7589], ["Si", 0.6902, 0.812, 0.9296], ["O", 0.3885, 0.8713, 0.7817], ["O", 0.6585, 0.1813, 0.9191], ["O", 0.3477, 0.3901, 0.9216], ["P", 0.7603, 0.6802, 0.7576], ["O", 0.6318, 0.3257, 0.6257], ["O", 0.3353, 0.9998, 0.716], ["O", 0.2359, 0.0793, 0.6736], ["Si", 0.6601, 0.0667, 0.9417], ["O", 0.244, 0.993, 0.8029], ["O", 0.5217, 0.2027, 0.8734], ["O", 0.0324, 0.3842, 0.6664], ["O", 0.5123, 0.5284, 0.6267], ["Si", 0.1376, 0.0193, 0.8246], ["O", 0.9786, 0.595, 0.8328], ["O", 0.8551, 0.8928, 0.9172], ["O", 0.1333, 0.2298, 0.6783], ["O", 0.9425, 0.4613, 0.6259], ["P", 0.3017, 0.6717, 0.9286], ["O", 0.3786, 0.0844, 0.9211], ["O", 0.6579, 0.5418, 0.669], ["O", 0.1352, 0.64, 0.7753], ["O", 0.0205, 0.5638, 0.7246], ["O", 0.4168, 0.6643, 0.9131], ["Si", 0.2545, 0.9271, 0.9325], ["P", 0.5054, 0.5271, 0.6609], ["O", 0.9811, 0.2341, 0.7205], ["Si", 0.1729, 0.6003, 0.7098], ["O", 0.6987, 0.848, 0.6281], ["Si", 0.3538, 0.9323, 0.811], ["Si", 0.965, 0.2946, 0.7856], ["O", 0.866, 0.2007, 0.6257], ["O", 0.1951, 0.3145, 0.6286], ["O", 0.103, 0.9021, 0.9197], ["O", 0.8224, 0.84, 0.7684], ["Si", 0.6042, 0.1985, 0.6485], ["O", 0.5212, 0.0105, 0.9641], ["Si", 0.2507, 0.2313, 0.6546], ["P", 0.2492, 0.7696, 0.6514], ["O", 0.315, 0.6637, 0.9625], ["Si", 0.3064, 0.7164, 0.7656], ["O", 0.1271, 0.3378, 0.7745], ["P", 0.1243, 0.2985, 0.7071], ["P", 0.3474, 0.0443, 0.6861], ["O", 0.3205, 0.1725, 0.6275], ["Si", 0.1042, 0.7455, 0.8485], ["Si", 0.3717, 0.315, 0.812], ["O", 0.6765, 0.812, 0.9648], ["O", 0.403, 0.367, 0.6682], ["O", 0.5005, 0.1698, 0.6759], ["O", 0.3495, 0.9186, 0.6643], ["O", 0.0712, 0.0735, 0.7605], ["O", 0.8997, 0.3863, 0.7691], ["O", 0.8051, 0.142, 0.9628], ["O", 0.8229, 0.6575, 0.6272], ["O", 0.3109, 0.1955, 0.9642], ["Si", 0.9183, 0.4221, 0.8403], ["O", 0.0896, 0.8914, 0.8489], ["O", 0.2056, 0.8698, 0.9655], ["O", 0.7051, 0.3625, 0.9655], ["O", 0.1468, 0.5483, 0.9194], ["O", 0.207, 0.4703, 0.7055], ["O", 0.5744, 0.3764, 0.9177], ["O", 0.5494, 0.0522, 0.6286], ["O", 0.1104, 0.1476, 0.9217], ["O", 0.8671, 0.1171, 0.7826], ["O", 0.8434, 0.6466, 0.9649], ["Si", 0.5196, 0.485, 0.9296], ["O", 0.5858, 0.7636, 0.8129], ["O", 0.2614, 0.7978, 0.8335], ["O", 0.3959, 0.6296, 0.7736], ["O", 0.1824, 0.6668, 0.6763], ["O", 0.6176, 0.593, 0.7779], ["O", 0.5141, 0.3128, 0.822], ["O", 0.9667, 0.4191, 0.8739], ["O", 0.4154, 0.4872, 0.8142], ["O", 0.6437, 0.9338, 0.9218], ["O", 0.1621, 0.3301, 0.965], ["P", 0.9092, 0.3313, 0.6477], ["O", 0.481, 0.6397, 0.6723], ["Si", 0.5717, 0.2216, 0.8399], ["Si", 0.1934, 0.2431, 0.7601], ["Si", 0.0132, 0.9782, 0.9307], ["O", 0.3062, 0.8163, 0.9209], ["O", 0.0928, 0.6969, 0.8819], ["O", 0.7633, 0.2752, 0.6637], ["O", 0.7249, 0.6583, 0.7269], ["P", 0.8299, 0.9314, 0.6502], ["O", 0.2339, 0.1951, 0.8315], ["P", 0.8185, 0.6559, 0.6614], ["O", 0.1484, 0.7962, 0.6303], ["O", 0.8196, 0.0337, 0.669], ["O", 0.5022, 0.0622, 0.8249]]}, "structure_after_r2scan": {"lattice_angstrom": [[9.228, 5.328, 0.0], [-9.228, 5.328, 0.0], [0.0, 0.0, 46.189]], "sites_fractional": [["Si", 0.9895, 0.4914, 0.5922], ["Si", 0.1628, 0.8277, 0.5946], ["Si", 0.9942, 0.999, 0.5937], ["Si", 0.1718, 0.3295, 0.5949], ["Si", 0.3304, 0.6726, 0.5948], ["Si", 0.3282, 0.1669, 0.5932], ["Si", 0.4996, 0.5041, 0.5925], ["Si", 0.6705, 0.8359, 0.5931], ["Si", 0.5097, 0.0103, 0.5943], ["Si", 0.6585, 0.3336, 0.5914], ["Si", 0.8296, 0.6635, 0.5926], ["Si", 0.8391, 0.1737, 0.5911], ["C", 0.1611, 0.663, 0.5805], ["C", 0.3335, 0.9983, 0.582], ["C", 0.1614, 0.1617, 0.5792], ["C", 0.3321, 0.505, 0.5813], ["C", 0.5013, 0.8366, 0.5818], ["C", 0.4937, 0.3347, 0.5787], ["C", 0.667, 0.6689, 0.5791], ["C", 0.8323, 0.0024, 0.5792], ["C", 0.6703, 0.1721, 0.5785], ["C", 0.8284, 0.4991, 0.5787], ["C", 0.9991, 0.8329, 0.5813], ["C", 0.007, 0.3359, 0.579], ["Si", 0.1656, 0.6654, 0.5391], ["Si", 0.3332, 0.9993, 0.5397], ["Si", 0.1651, 0.1655, 0.5388], ["Si", 0.3324, 0.5009, 0.5395], ["Si", 0.5003, 0.8338, 0.5395], ["Si", 0.4986, 0.3337, 0.5384], ["Si", 0.6667, 0.6669, 0.5386], ["Si", 0.8334, 0.0005, 0.5385], ["Si", 0.6672, 0.1675, 0.5383], ["Si", 0.8321, 0.4996, 0.5383], ["Si", 0.0005, 0.8336, 0.5393], ["Si", 0.0022, 0.334, 0.5386], ["C", 0.1667, 0.5, 0.5253], ["C", 0.3333, 0.8333, 0.5253], ["C", 0.1667, 1.0, 0.5253], ["C", 0.3333, 0.3333, 0.5253], ["C", 0.5, 0.6667, 0.5253], ["C", 0.5, 0.1667, 0.5253], ["C", 0.6667, 0.5, 0.5253], ["C", 0.8333, 0.8333, 0.5253], ["C", 0.6667, 1.0, 0.5253], ["C", 0.8333, 0.3333, 0.5253], ["C", 0.0, 0.6667, 0.5253], ["C", 0.0, 0.1667, 0.5253], ["Si", 0.1667, 0.5, 0.4843], ["Si", 0.3333, 0.8333, 0.4843], ["Si", 0.1667, 1.0, 0.4843], ["Si", 0.3333, 0.3333, 0.4843], ["Si", 0.5, 0.6667, 0.4843], ["Si", 0.5, 0.1667, 0.4843], ["Si", 0.6667, 0.5, 0.4843], ["Si", 0.8333, 0.8333, 0.4843], ["Si", 0.6667, 1.0, 0.4843], ["Si", 0.8333, 0.3333, 0.4843], ["Si", 0.0, 0.6667, 0.4843], ["Si", 0.0, 0.1667, 0.4843], ["C", 0.1667, 0.6667, 0.4706], ["C", 0.3333, 0.0, 0.4706], ["C", 0.1667, 0.1667, 0.4706], ["C", 0.3333, 0.5, 0.4706], ["C", 0.5, 0.8333, 0.4706], ["C", 0.5, 0.3333, 0.4706], ["C", 0.6667, 0.6667, 0.4706], ["C", 0.8333, 0.0, 0.4706], ["C", 0.6667, 0.1667, 0.4706], ["C", 0.8333, 0.5, 0.4706], ["C", 0.0, 0.8333, 0.4706], ["C", 0.0, 0.3333, 0.4706], ["Si", 0.1667, 0.6667, 0.4298], ["Si", 0.3333, 0.0, 0.4298], ["Si", 0.1667, 0.1667, 0.4298], ["Si", 0.3333, 0.5, 0.4298], ["Si", 0.5, 0.8333, 0.4298], ["Si", 0.5, 0.3333, 0.4298], ["Si", 0.6667, 0.6667, 0.4298], ["Si", 0.8333, 0.0, 0.4298], ["Si", 0.6667, 0.1667, 0.4298], ["Si", 0.8333, 0.5, 0.4298], ["Si", 0.0, 0.8333, 0.4298], ["Si", 0.0, 0.3333, 0.4298], ["C", 1.0, 0.5, 0.4163], ["C", 0.1667, 0.8333, 0.4163], ["C", 0.0, 0.0, 0.4163], ["C", 0.1667, 0.3333, 0.4163], ["C", 0.3333, 0.6667, 0.4163], ["C", 0.3333, 0.1667, 0.4163], ["C", 0.5, 0.5, 0.4163], ["C", 0.6667, 0.8333, 0.4163], ["C", 0.5, 1.0, 0.4163], ["C", 0.6667, 0.3333, 0.4163], ["C", 0.8333, 0.6667, 0.4163], ["C", 0.8333, 0.1667, 0.4163], ["Si", 1.0, 0.5, 0.3753], ["Si", 0.1667, 0.8333, 0.3753], ["Si", 0.0, 0.0, 0.3753], ["Si", 0.1667, 0.3333, 0.3753], ["Si", 0.3333, 0.6667, 0.3753], ["Si", 0.3333, 0.1667, 0.3753], ["Si", 0.5, 0.5, 0.3753], ["Si", 0.6667, 0.8333, 0.3753], ["Si", 0.5, 1.0, 0.3753], ["Si", 0.6667, 0.3333, 0.3753], ["Si", 0.8333, 0.6667, 0.3753], ["Si", 0.8333, 0.1667, 0.3753], ["C", 0.1667, 0.6667, 0.3616], ["C", 0.3333, 0.0, 0.3616], ["C", 0.1667, 0.1667, 0.3616], ["C", 0.3333, 0.5, 0.3616], ["C", 0.5, 0.8333, 0.3616], ["C", 0.5, 0.3333, 0.3616], ["C", 0.6667, 0.6667, 0.3616], ["C", 0.8333, 0.0, 0.3616], ["C", 0.6667, 0.1667, 0.3616], ["C", 0.8333, 0.5, 0.3616], ["C", 0.0, 0.8333, 0.3616], ["C", 0.0, 0.3333, 0.3616], ["H", 0.1667, 0.6667, 0.3384], ["H", 0.3333, 0.0, 0.3384], ["H", 0.1667, 0.1667, 0.3384], ["H", 0.3333, 0.5, 0.3384], ["H", 0.5, 0.8333, 0.3384], ["H", 0.5, 0.3333, 0.3384], ["H", 0.6667, 0.6667, 0.3384], ["H", 0.8333, 0.0, 0.3384], ["H", 0.6667, 0.1667, 0.3384], ["H", 0.8333, 0.5, 0.3384], ["H", 0.0, 0.8333, 0.3384], ["H", 0.0, 0.3333, 0.3384], ["Si", 0.0003, 0.5001, 0.0023], ["Si", 0.1732, 0.8392, 0.0003], ["Si", 0.9987, 0.9955, 0.0005], ["Si", 0.1638, 0.3305, 0.0005], ["Si", 0.3298, 0.6646, 0.9993], ["Si", 0.3295, 0.1713, 0.9993], ["Si", 0.5038, 0.4989, 0.9995], ["Si", 0.6671, 0.8267, 0.9994], ["Si", 0.5032, 0.0016, 0.9998], ["Si", 0.6719, 0.3358, 0.001], ["Si", 0.8363, 0.6633, 0.0005], ["Si", 0.8285, 0.1611, 0.9986], ["C", 0.1683, 0.6688, 0.0138], ["C", 0.3379, 0.0063, 0.013], ["C", 0.1632, 0.1645, 0.0143], ["C", 0.3342, 0.4995, 0.0124], ["C", 0.4996, 0.8308, 0.0123], ["C", 0.501, 0.3322, 0.013], ["C", 0.669, 0.6641, 0.0137], ["C", 0.8318, 0.997, 0.0129], ["C", 0.6677, 0.1668, 0.0137], ["C", 0.8347, 0.4998, 0.0158], ["C", 0.0022, 0.8315, 0.0136], ["C", 0.9972, 0.3298, 0.013], ["Si", 0.1671, 0.6674, 0.0545], ["Si", 0.3346, 0.0019, 0.0541], ["Si", 0.1659, 0.166, 0.0546], ["Si", 0.3338, 0.5002, 0.0539], ["Si", 0.4997, 0.8325, 0.0539], ["Si", 0.5001, 0.3327, 0.0542], ["Si", 0.6672, 0.666, 0.0544], ["Si", 0.8329, 0.9996, 0.054], ["Si", 0.6669, 0.1668, 0.0544], ["Si", 0.8333, 0.5001, 0.0554], ["Si", 0.0002, 0.8326, 0.0544], ["Si", 0.9987, 0.3317, 0.0543], ["C", 0.1667, 0.5, 0.068], ["C", 0.3333, 0.8333, 0.068], ["C", 0.1667, 1.0, 0.068], ["C", 0.3333, 0.3333, 0.068], ["C", 0.5, 0.6667, 0.068], ["C", 0.5, 0.1667, 0.068], ["C", 0.6667, 0.5, 0.068], ["C", 0.8333, 0.8333, 0.068], ["C", 0.6667, 1.0, 0.068], ["C", 0.8333, 0.3333, 0.068], ["C", 0.0, 0.6667, 0.068], ["C", 0.0, 0.1667, 0.068], ["Si", 0.1667, 0.5, 0.109], ["Si", 0.3333, 0.8333, 0.109], ["Si", 0.1667, 1.0, 0.109], ["Si", 0.3333, 0.3333, 0.109], ["Si", 0.5, 0.6667, 0.109], ["Si", 0.5, 0.1667, 0.109], ["Si", 0.6667, 0.5, 0.109], ["Si", 0.8333, 0.8333, 0.109], ["Si", 0.6667, 1.0, 0.109], ["Si", 0.8333, 0.3333, 0.109], ["Si", 0.0, 0.6667, 0.109], ["Si", 0.0, 0.1667, 0.109], ["C", 0.1667, 0.6667, 0.1227], ["C", 0.3333, 0.0, 0.1227], ["C", 0.1667, 0.1667, 0.1227], ["C", 0.3333, 0.5, 0.1227], ["C", 0.5, 0.8333, 0.1227], ["C", 0.5, 0.3333, 0.1227], ["C", 0.6667, 0.6667, 0.1227], ["C", 0.8333, 0.0, 0.1227], ["C", 0.6667, 0.1667, 0.1227], ["C", 0.8333, 0.5, 0.1227], ["C", 0.0, 0.8333, 0.1227], ["C", 0.0, 0.3333, 0.1227], ["Si", 0.1667, 0.6667, 0.1635], ["Si", 0.3333, 0.0, 0.1635], ["Si", 0.1667, 0.1667, 0.1635], ["Si", 0.3333, 0.5, 0.1635], ["Si", 0.5, 0.8333, 0.1635], ["Si", 0.5, 0.3333, 0.1635], ["Si", 0.6667, 0.6667, 0.1635], ["Si", 0.8333, 0.0, 0.1635], ["Si", 0.6667, 0.1667, 0.1635], ["Si", 0.8333, 0.5, 0.1635], ["Si", 0.0, 0.8333, 0.1635], ["Si", 0.0, 0.3333, 0.1635], ["C", 1.0, 0.5, 0.177], ["C", 0.1667, 0.8333, 0.177], ["C", 0.0, 0.0, 0.177], ["C", 0.1667, 0.3333, 0.177], ["C", 0.3333, 0.6667, 0.177], ["C", 0.3333, 0.1667, 0.177], ["C", 0.5, 0.5, 0.177], ["C", 0.6667, 0.8333, 0.177], ["C", 0.5, 1.0, 0.177], ["C", 0.6667, 0.3333, 0.177], ["C", 0.8333, 0.6667, 0.177], ["C", 0.8333, 0.1667, 0.177], ["Si", 1.0, 0.5, 0.218], ["Si", 0.1667, 0.8333, 0.218], ["Si", 0.0, 0.0, 0.218], ["Si", 0.1667, 0.3333, 0.218], ["Si", 0.3333, 0.6667, 0.218], ["Si", 0.3333, 0.1667, 0.218], ["Si", 0.5, 0.5, 0.218], ["Si", 0.6667, 0.8333, 0.218], ["Si", 0.5, 1.0, 0.218], ["Si", 0.6667, 0.3333, 0.218], ["Si", 0.8333, 0.6667, 0.218], ["Si", 0.8333, 0.1667, 0.218], ["C", 0.1667, 0.6667, 0.2317], ["C", 0.3333, 0.0, 0.2317], ["C", 0.1667, 0.1667, 0.2317], ["C", 0.3333, 0.5, 0.2317], ["C", 0.5, 0.8333, 0.2317], ["C", 0.5, 0.3333, 0.2317], ["C", 0.6667, 0.6667, 0.2317], ["C", 0.8333, 0.0, 0.2317], ["C", 0.6667, 0.1667, 0.2317], ["C", 0.8333, 0.5, 0.2317], ["C", 0.0, 0.8333, 0.2317], ["C", 0.0, 0.3333, 0.2317], ["H", 0.1667, 0.6667, 0.2549], ["H", 0.3333, 0.0, 0.2549], ["H", 0.1667, 0.1667, 0.2549], ["H", 0.3333, 0.5, 0.2549], ["H", 0.5, 0.8333, 0.2549], ["H", 0.5, 0.3333, 0.2549], ["H", 0.6667, 0.6667, 0.2549], ["H", 0.8333, 0.0, 0.2549], ["H", 0.6667, 0.1667, 0.2549], ["H", 0.8333, 0.5, 0.2549], ["H", 0.0, 0.8333, 0.2549], ["H", 0.0, 0.3333, 0.2549], ["O", 0.9883, 0.9607, 0.8106], ["Si", 0.5249, 0.2025, 0.9079], ["O", 0.5141, 0.4938, 0.9647], ["O", 0.2385, 0.2675, 0.7262], ["Si", 0.8493, 0.5003, 0.9524], ["O", 0.9888, 0.503, 0.9673], ["O", 0.6321, 0.6385, 0.9184], ["Si", 0.9261, 0.9741, 0.7797], ["O", 0.9226, 0.6238, 0.6755], ["O", 0.834, 0.8037, 0.6685], ["O", 0.3033, 0.7013, 0.7308], ["O", 0.968, 0.9874, 0.6297], ["P", 0.5051, 0.5964, 0.7957], ["O", 0.8826, 0.5022, 0.9184], ["Si", 0.2294, 0.2586, 0.943], ["O", 0.8719, 0.598, 0.7679], ["O", 0.9802, 0.3149, 0.8204], ["Si", 0.0189, 0.522, 0.899], ["O", 0.7434, 0.2901, 0.8399], ["O", 0.3246, 0.7064, 0.631], ["O", 0.3303, 0.2382, 0.7768], ["O", 0.9957, 0.9792, 0.9658], ["Si", 0.9789, 0.5284, 0.7597], ["Si", 0.6802, 0.8038, 0.9293], ["O", 0.3947, 0.841, 0.7833], ["O", 0.6538, 0.1771, 0.9196], ["O", 0.3429, 0.3854, 0.9221], ["P", 0.7597, 0.6494, 0.7579], ["O", 0.6285, 0.3197, 0.6261], ["O", 0.3323, 0.9934, 0.7164], ["O", 0.235, 0.0725, 0.6737], ["Si", 0.6577, 0.0632, 0.9419], ["O", 0.2468, 0.9601, 0.8027], ["O", 0.5134, 0.1886, 0.8731], ["O", 0.0274, 0.3752, 0.6678], ["O", 0.509, 0.5234, 0.6273], ["Si", 0.1395, 0.988, 0.8236], ["O", 0.9792, 0.5627, 0.8331], ["O", 0.8477, 0.8857, 0.918], ["O", 0.1277, 0.2179, 0.6781], ["O", 0.9444, 0.4575, 0.6266], ["P", 0.2982, 0.664, 0.9299], ["O", 0.3725, 0.0735, 0.9212], ["O", 0.6563, 0.5354, 0.6691], ["O", 0.1376, 0.6122, 0.776], ["O", 0.0209, 0.5437, 0.7253], ["O", 0.4229, 0.6663, 0.9164], ["Si", 0.2463, 0.9174, 0.9325], ["P", 0.5037, 0.5216, 0.6614], ["O", 0.9818, 0.2224, 0.7215], ["Si", 0.1738, 0.5864, 0.7099], ["O", 0.6966, 0.8437, 0.6285], ["Si", 0.3565, 0.9014, 0.8122], ["Si", 0.9636, 0.2643, 0.7865], ["O", 0.8652, 0.1959, 0.6262], ["O", 0.1935, 0.3115, 0.629], ["O", 0.0945, 0.8921, 0.9199], ["O", 0.8179, 0.8084, 0.7688], ["Si", 0.602, 0.1925, 0.6488], ["O", 0.5191, 0.0064, 0.9644], ["Si", 0.2487, 0.226, 0.6546], ["P", 0.2472, 0.7616, 0.6519], ["O", 0.3056, 0.6572, 0.9637], ["Si", 0.3086, 0.6901, 0.766], ["O", 0.1256, 0.3047, 0.776], ["P", 0.1229, 0.2851, 0.7074], ["P", 0.3453, 0.037, 0.6864], ["O", 0.3182, 0.1686, 0.6278], ["Si", 0.1031, 0.7156, 0.8483], ["Si", 0.3709, 0.2806, 0.8105], ["O", 0.6673, 0.8053, 0.9647], ["O", 0.4001, 0.3618, 0.6688], ["O", 0.4986, 0.1619, 0.6763], ["O", 0.3473, 0.9094, 0.6653], ["O", 0.0643, 0.0437, 0.7581], ["O", 0.9029, 0.3607, 0.7703], ["O", 0.8021, 0.1395, 0.9631], ["O", 0.8214, 0.6523, 0.6276], ["O", 0.308, 0.1904, 0.9643], ["Si", 0.9171, 0.3907, 0.8417], ["O", 0.0867, 0.86, 0.8478], ["O", 0.2023, 0.8662, 0.9658], ["O", 0.7042, 0.3591, 0.9658], ["O", 0.149, 0.5333, 0.9202], ["O", 0.2091, 0.4566, 0.7057], ["O", 0.5654, 0.3652, 0.9176], ["O", 0.5467, 0.0464, 0.629], ["O", 0.1062, 0.1401, 0.922], ["O", 0.8645, 0.0868, 0.783], ["O", 0.843, 0.642, 0.9649], ["Si", 0.5152, 0.4775, 0.9295], ["O", 0.5795, 0.7259, 0.8135], ["O", 0.2624, 0.767, 0.8345], ["O", 0.3944, 0.5985, 0.7729], ["O", 0.182, 0.6575, 0.6768], ["O", 0.6155, 0.5608, 0.7777], ["O", 0.5156, 0.2806, 0.8196], ["O", 0.9668, 0.3933, 0.8754], ["O", 0.4108, 0.4513, 0.8129], ["O", 0.6418, 0.9319, 0.9219], ["O", 0.1577, 0.3227, 0.9653], ["P", 0.9076, 0.326, 0.6482], ["O", 0.4813, 0.6343, 0.6735], ["Si", 0.5696, 0.1948, 0.8403], ["Si", 0.1889, 0.2128, 0.7592], ["Si", 0.0064, 0.9707, 0.9308], ["O", 0.2933, 0.8024, 0.9214], ["O", 0.0907, 0.6736, 0.8821], ["O", 0.7609, 0.2699, 0.6639], ["O", 0.7274, 0.6274, 0.7272], ["P", 0.8274, 0.9266, 0.6506], ["O", 0.2372, 0.163, 0.831], ["P", 0.817, 0.6506, 0.6617], ["O", 0.1474, 0.7904, 0.6311], ["O", 0.8155, 0.0264, 0.6699], ["O", 0.5005, 0.0306, 0.8276]]}, "definitions": "The barrier for holes is the channel's valence edge less the insulator's, and that for electrons is the insulator's conduction edge less the channel's. By our own rule, the glass's valence edge passes over one filled level for every 20 anions, which in oxides usually puts it 0.2 to 0.7 eV under the highest, and with nitrogen can put it further. Its conduction edge passes over up to as many empty levels that are spread over fewer than ten atoms.", "run_times": ["r²SCAN and HSE06 on the channel's crystal (8 atoms): 8 s on 16 vCPUs (Intel Xeon).", "melt, quench and vibrations of the glass with PET-MAD, 6 runs (107 atoms): 1,689 to 2,292 s each on 4 vCPUs (AMD EPYC).", "r²SCAN relaxation of the glass in the DFT code, 6 runs (107 atoms): 137 to 376 s each on 16 vCPUs (AMD EPYC).", "levels of the glass in the DFT code, once with HSE06 and twice with dielectric-dependent PBE0, 6 runs (107 atoms): 205 to 397 s each on 16 vCPUs (AMD EPYC, Intel Xeon).", "melt and quench of the insulator on the channel with PET-MAD, 10 runs (284 atoms): 713 to 10,045 s each on 16 vCPUs (AMD EPYC, Intel Xeon).", "r²SCAN relaxation of the stack in the DFT code, 10 runs (380 atoms): 140 to 341 s each on 16 vCPUs (AMD EPYC, Intel Xeon)."]}